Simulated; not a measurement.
{"formula": "RbNaSn2Br6", "space_group": "R3", "property": "effective masses", "method": {"name": "r²SCAN+rVV10 without spin–orbit coupling or phonons, as the bare bands' conductivity masses, averaged over each edge's carriers at 300 K", "program": "The DFT code and BoltzTraP2 26.3.1", "known_error": "In our tests against HSE06 with spin–orbit coupling, r²SCAN's mean masses were 8% off for the electrons of 12 semiconductors and 13% off for the holes of nine, which were mostly too light."}, "notes": ["A carrier's mass is the harmonic mean over directions.", "The distance to the next band is the least at one k-point, among the states within 0.1 eV of the edge.", "Spin–orbit coupling on its heavy atoms can change the masses markedly.", "Coordinates of k are in the reciprocal axes of the conventional cell.", "The remaining notes are on the crystal's structure and ground state.", "The gap of a halide in r²SCAN+rVV10 is typically 25 to 35% too narrow, by our tests.", "With spin–orbit coupling a gap in r²SCAN+rVV10 is usually too narrow, so it needn't be nearer the real one than the gap without."], "structure": {"cell": {"a": 7.646, "c": 20.993}, "sites": [["Rb", "3a", 0, 0, 0], ["Na", "3a", 0, 0, 0.4846], ["Sn", "3a", 0, 0, 0.2863], ["Sn", "3a", 0, 0, 0.7971], ["Br", "9b", 0.0036, 0.592, 0.0578], ["Br", "9b", 0.0191, 0.3494, 0.8846]], "relaxed_in": "r²SCAN+rVV10", "starting_structure": "a calculated one from the Alexandria database"}, "values": {"electron_mass_mₑ": 0.7, "electron_masses_by_direction_mₑ": {"in the ab plane": 0.88, "along c": 0.49}, "electron_density_of_states_mass_mₑ": 1.9, "effective_density_of_conduction_states_at_300_K_per_cm3": 6.7e+19, "conduction_bottom_at": "near k = (0, 0, 0.33)", "distance_to_the_next_conduction_band_eV": 0.0, "hole_mass_mₑ": 0.33, "hole_masses_by_direction_mₑ": {"in the ab plane": 0.33, "along c": 0.32}, "hole_density_of_states_mass_mₑ": 0.31, "effective_density_of_valence_states_at_300_K_per_cm3": 4.4e+18, "valence_top_at": "Γ", "distance_to_the_next_valence_band_eV": 1.89}, "ground_state": {"method": "r²SCAN+rVV10", "program": "dft", "energy_above_hull_meV_per_atom": 64, "magnetic_order": "none"}, "run_times": {"this_property": ["r²SCAN+rVV10 single point with band energies (10 atoms, 3×3×3 k-mesh, bands at 35 k-points): 20 s on 4 vCPUs (Intel Xeon).", "r²SCAN+rVV10 single point with band energies, 5 runs (10 atoms, 3×3×3 k-mesh): from 8 s (bands at 54 k-points) to 35 s (bands at 320 k-points) on 16 vCPUs (Intel Xeon), summing to 1.8 min.", "BoltzTraP2, band interpolation and Boltzmann transport (10 atoms, 4 bands, 585 irreducible k-points): 20 s on 4 vCPUs (Intel Xeon).", "Together these used 31 vCPU-minutes."]}}